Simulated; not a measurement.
{"formula": "YAs3O9", "space_group": "Cc", "property": "Seebeck coefficient against doping and temperature", "of": {"carriers": "holes"}, "method": {"name": "Boltzmann equation at a constant relaxation time, on r²SCAN's bands with spin–orbit coupling", "program": "The DFT code and BoltzTraP2 26.3.1", "known_error": "In our only tests with gaps over 1 eV in r²SCAN, on three oxides and TiCoSb, whose gaps reach 2.2 eV, it fell short of all 14 measured coefficients, typically by a third. Our checks add no k-points between the lines that a note describes, so a value can occasionally be off by several times what they show, above all where many bands cross near an edge, as in a supercell."}, "notes": ["Each mass is that of one parabolic band with as many holes and the same conductivity or Seebeck coefficient.", "The values without an axis are for grains of all orientations side by side. In so low a symmetry the axes are the conductivity's principal ones, which are found anew at each doping and temperature.", "While one sign of carrier conducts, the coefficient depends on how the relaxation time changes with energy, and not on its length. The second set of values has scattering in proportion to the density of states, which in doped crystals missed measurements by more, nearly always falling short, and sometimes had the wrong sign.", "Doping only moves the Fermi level in the static crystal's bands, which is crude at 10²¹ per cm³. Phonon drag and polarons are left out, and whether the crystal can be so doped or so heated isn't calculated.", "The remaining notes are on the crystal's structure and ground state.", "The gap in r²SCAN is typically 20 to 30% too narrow, by our tests."], "caution": "Some of these results are doubtful; see the notes after them.", "structure": {"cell": {"a": 14.724, "b": 6.96, "c": 10.48, "beta": 128.08}, "sites": [["Y", "4a", 0, 0.2298, 0], ["As", "4a", 0.1464, 0.4187, 0.8317], ["As", "4a", 0.2606, 0.0714, 0.7826], ["As", "4a", 0.3542, 0.3905, 0.6691], ["O", "4a", 0.0558, 0.3177, 0.8525], ["O", "4a", 0.0982, 0.4853, 0.1577], ["O", "4a", 0.1304, 0.0138, 0.6216], ["O", "4a", 0.2212, 0.4001, 0.4761], ["O", "4a", 0.2581, 0.2569, 0.8939], ["O", "4a", 0.3413, 0.1626, 0.7252], ["O", "4a", 0.3435, 0.0946, 0.4151], ["O", "4a", 0.3607, 0.4456, 0.287], ["O", "4a", 0.463, 0.3802, 0.6642]], "relaxed_in": "r²SCAN", "starting_structure": "a guess, made by putting other elements into another crystal's structure, and relaxing or resizing it with learned potentials"}, "values": {"net_doping_per_cm3": [1e+18, 1e+19, 1e+20, 1e+21], "seebeck_coefficient_microvolt_per_K": {"300 K": [719, 521, 323, 127], "600 K": [770, 572, 373, 173], "900 K": [804, 606, 407, 208]}, "seebeck_coefficient_with_scattering_by_density_of_states_microvolt_per_K": {"300 K": [674, 476, 280, 97], "600 K": [747, 549, 351, 154], "900 K": [786, 588, 389, 190]}, "seebeck_coefficient_by_axis_microvolt_per_K": {"best conducting": {"300 K": [722, 524, 325, 126], "600 K": [770, 571, 372, 172], "900 K": [802, 604, 405, 206]}, "second": {"300 K": [714, 515, 318, 125], "600 K": [768, 570, 371, 171], "900 K": [803, 604, 406, 207]}, "third": {"300 K": [722, 524, 326, 130], "600 K": [776, 578, 379, 180], "900 K": [811, 612, 414, 215]}}, "conductivity_over_relaxation_time_1e18_per_ohm_m_s": {"300 K": [0.004, 0.04, 0.4, 3.2], "600 K": [0.0022, 0.022, 0.22, 1.9], "900 K": [0.0014, 0.014, 0.14, 1.2]}, "conductivity_over_relaxation_time_by_axis_1e18_per_ohm_m_s": {"best conducting": {"300 K": [0.006, 0.06, 0.59, 4.9], "600 K": [0.0033, 0.033, 0.32, 2.8], "900 K": [0.0021, 0.021, 0.21, 1.8]}, "second": {"300 K": [0.0041, 0.041, 0.4, 3.1], "600 K": [0.0022, 0.022, 0.21, 1.8], "900 K": [0.0014, 0.014, 0.14, 1.2]}, "third": {"300 K": [0.002, 0.02, 0.2, 1.6], "600 K": [0.0011, 0.011, 0.11, 0.98], "900 K": [0.00075, 0.0075, 0.074, 0.67]}}, "fermi_level_below_the_valence_band_top_eV": {"300 K": [-0.16, -0.1, -0.04, 0.03], "600 K": [-0.39, -0.27, -0.15, -0.02], "900 K": [-0.63, -0.45, -0.27, -0.08]}, "conductivity_mass_in_electron_masses": {"300 K": [7.0, 7.0, 7.1, 8.8], "600 K": [13, 13, 13, 15], "900 K": [20, 20, 20, 23]}, "seebeck_mass_in_electron_masses": {"300 K": [5.7, 5.7, 5.7, 4.8], "600 K": [4.3, 4.3, 4.2, 3.8], "900 K": [3.7, 3.7, 3.7, 3.4]}, "highest_power_factor_over_relaxation_time_1e10_W_per_m_K2_s": {"300 K": 6.2, "600 K": 5.7, "900 K": 5.4}, "doping_at_that_power_factor_per_cm3": {"300 K": 5e+20, "600 K": 7e+20, "900 K": 1e+21}, "seebeck_coefficient_at_that_power_factor_microvolt_per_K": {"300 K": 192, "600 K": 200, "900 K": 208}, "gap_of_these_bands_eV": 4.22}, "ground_state": {"method": "r²SCAN", "program": "dft", "energy_above_hull_meV_per_atom": 46, "magnetic_order": "none"}, "notes_on_the_results": {"notes": ["The holes are so heavy that they may hop rather than move in bands, which the calculation assumes.", "The bands have a gap of 4.22 eV, against a gap of 4.22 eV without spin–orbit coupling.", "Within 0.3 eV of their top, the valence bands have maxima at a point near k = (0.5, 0, −0.62) (2 valleys), at the zone-boundary point k = (0, 0, 0.5) (one valley, in one spin–orbit branch, 0.08 eV lower), at the zone-boundary point k = (1, 0, −0.5) (one valley, in one spin–orbit branch, 0.12 eV lower), at the zone-boundary point k = (0.5, 0.5, −0.5) (one valley, 0.19 eV lower) and further off at other points. Here k is in the reciprocal axes of the conventional cell. Valleys with a barrier of under 15 meV between them count as one. Where the coupling parts the spins, a valley that is named for a point may lie beside it. Where two bands cross, the interpolation can make the crossing look like a valley.", "The sums count the calculated bands' states within 1.2 eV of the band edges, with BoltzTraP2's limit on the Fermi function's argument (fd._FD_XMAX) set to 60. For the second set, our script finds the mean squared velocity at each energy in bins of 0.005 meV, on up to eight randomly shifted k-meshes.", "BoltzTraP2 interpolated the bands from 285 k-points that symmetry leaves distinct, and misses further points near the edges by about 1 meV. The crystal's lattice planes lie up to 8.2 Å apart, so each k-point near a band edge was put on a line of 16 across the zone, at right angles to those planes. As a check, the sums were repeated with lines of half as many, and with a Fourier series that is smoother from one line to the next, each time with other random shifts. That changes the given tables of Seebeck coefficients and conductivities by 3% or less, with a coefficient's size taken as at least 86 μV/K and at most 500.", "The highest power factor is sought among the dopings of 10¹⁷ to 10²¹ per cm³ that give the coefficient the carriers' own sign, and leave the Fermi level within 0.5 eV of the gap. At 900 K it is still rising at one of those limits."]}, "run_times": {"this_property": ["r²SCAN+SOC single point with band energies, 3 runs (26 atoms, 24 k-points): from 49 s (bands at 32 k-points) to 2.8 min (bands at 86 k-points) on 16 vCPUs (Intel Xeon), summing to 4.5 min.", "r²SCAN+SOC single point with band energies, 2 runs (26 atoms, 24 k-points, bands at 104 k-points): 4.0 to 4.3 min each on 16 vCPUs (Intel Xeon).", "BoltzTraP2, band interpolation and Boltzmann transport, 3 runs (26 atoms, 44 bands): from 40 s (285 irreducible k-points) to 51 s (165 irreducible k-points) on 4 vCPUs (AMD EPYC), summing to 2.3 min.", "BoltzTraP2, band interpolation and search for valleys (26 atoms, 44 bands, 83 irreducible k-points): 2 s on 4 vCPUs (AMD EPYC).", "Together these used 3.6 vCPU-hours."]}}